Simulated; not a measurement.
{"formula": "SrGa12O19", "space_group": "P6_3/mmc", "property": "surface energy and band edges", "of": {"face": "(1 0 -1 1)", "terminations": ["2 O (out of 5 O), with half a plane of O at 0.15 Å, 2 Ga at 1.00 Å, Sr at 1.12 Å, half a plane of O at 1.26 Å, 3 O (out of 5 O) at 1.41 Å and Ga3O2 at 1.75 Å beneath it as cut", "2 O (out of 5 O), with half a plane of O at 0.15 Å, Ga at 0.71 Å, 2 Ga at 1.00 Å, Sr at 1.12 Å, half a plane of O at 1.26 Å, 3 O (out of 5 O) at 1.41 Å and Ga3O2 at 1.75 Å beneath it as cut"]}, "method": {"name": "r²SCAN on a slab", "program": "dft"}, "notes": ["The cut isn't flat, but goes round some atoms.", "The cut breaks 18.5 Ga–O (1.88 to 2.27 Å) and 7.4 Sr–O (2.80 to 2.90 Å) bonds per nm², for the two new faces together.", "The slab's two sides differ, so its energy and stress are their means, and any pair of numbers is in the order of the terminations.", "The slab is bare and stoichiometric. A learned potential (PET-OMat) chose its cut.", "The remaining notes are on the crystal's structure and ground state.", "The gap in r²SCAN is typically 20 to 30% too narrow, by our tests."], "caution": "Some of these results are doubtful; see the notes after them.", "structure": {"cell": {"a": 5.799, "c": 22.778}, "sites": [["Sr", "2c", "1/3", "2/3", 0.25], ["Ga", "2a", 0, 0, 0], ["Ga", "2b", 0, 0, 0.25], ["Ga", "4f", "1/3", "2/3", 0.5273], ["Ga", "4f", "1/3", "2/3", 0.69], ["Ga", "12k", 0.1681, 0.3362, 0.1095], ["O", "4e", 0, 0, 0.1501], ["O", "4f", "1/3", "2/3", 0.0553], ["O", "6h", 0.8177, 0.6354, 0.25], ["O", "12k", 0.1554, 0.3108, 0.5526], ["O", "12k", 0.4955, 0.991, 0.1502]], "relaxed_in": "r²SCAN", "starting_structure": "a calculated one from the Materials Cloud three-dimensional crystals database, as copied in the data set Massive Atomic Diversity", "slab": {"atoms": 320, "thickness_A": 24.5, "surface_cell": {"a": 5.8, "b": 23.5, "gamma": 82.9}}}, "values": {"mean_surface_energy_J_per_m2": null, "ionisation_energy_eV": null, "electron_affinity_eV": null}, "ground_state": {"method": "r²SCAN", "program": "dft", "energy_above_hull_meV_per_atom": 0, "magnetic_order": "none"}, "notes_on_the_results": {"notes": ["As cut, the slab has an electric field inside, from a polar cut or from charge that passes between its sides, and it wasn't relaxed. Another termination of this face needn't have one. Such a field tilts a slab's levels, and makes its energy depend on its thickness. So its figures are unreliable, and none is given as a value."], "on_the_method": {"known_error": "None applies, since it gives no value."}}, "run_times": {"this_property": ["The learned potential PET-OMat, first guess at the structure, which DFT may not use (64 atoms): 12 s on 4 vCPUs (AMD EPYC).", "The learned potential PET-OMat, screening and relaxations of candidate slabs, 8 runs: from 10 s (at most 128 atoms) to 13 min (at most 200 atoms, 4 faces) on 16 vCPUs, summing to 54 min.", "r²SCAN single point, 11 runs: from 20 s (64 atoms, 32 k-points) to 20 min (192 atoms, 30 k-points, cell with vacuum) on 16 vCPUs (Intel Xeon), summing to 70 min.", "r²SCAN single point, 3 runs (64 atoms): from 82 s (20 k-points) to 4.3 min (70 k-points) on 4 vCPUs (Intel Xeon), summing to 8.9 min.", "r²SCAN single point, 3 runs (320 atoms, 30 k-points, cell with vacuum): 29 to 38 min each on 32 vCPUs (Intel Xeon), summing to 1.7 h.", "r²SCAN single point (64 atoms, 300 k-points): 4 s on one H100 GPU.", "r²SCAN relaxation in a fixed cell, 5 runs (cell with vacuum): from 2.2 min (192 atoms, 3 k-points, 7 steps) to 12 min (192 atoms, 14 k-points, 6 steps) on 16 vCPUs (Intel Xeon), summing to 37 min.", "r²SCAN relaxation in a fixed cell (320 atoms, 14 k-points, cell with vacuum, 8 steps): 25 min on 32 vCPUs (Intel Xeon).", "r²SCAN single point with band energies (256 atoms, 10 k-points, bands at 13 k-points, cell with vacuum): 10 min on 16 vCPUs (Intel Xeon).", "r²SCAN single point with band energies (64 atoms, 16 k-points, bands at 1 k-point): 32 s on 4 vCPUs (Intel Xeon).", "HSE06 single point with band energies (64 atoms, 16 k-points, bands at 1 k-point): 31 s on 32 vCPUs (AMD EPYC).", "HSE06 single point (192 atoms, 3 k-points, cell with vacuum): 8.6 min on 16 vCPUs (Intel Xeon).", "Together these used 117 vCPU-hours and 4 s of an H100.", "These runs were for 5 cuts of its faces together."]}}